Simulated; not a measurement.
{"formula": "Cs3Hg2PdF9", "space_group": "P-3m1", "property": "magnetic ground state among collinear orders", "method": {"name": "r²SCAN", "program": "dft", "known_error": "On insulators without a U in our tests, it told rightly whether a magnet has a net moment or is an antiferromagnet in 124 of 135, missed measured ordered moments by 0.4 μB on average, and gave an order to 9 of 22 that really have none. Its competing phases and elements may have used any of our builds. Put on one zero, their energies agreed within 0.13 meV per atom in nine of ten, but about one magnetic run in fifty ended in another state."}, "notes": ["The moments are spins alone, and a site's is that within a sphere whose radius is about 0.4 of its atom's shortest bond.", "A label such as F2 counts that element's sites, in the structure's order.", "The values with spin–orbit coupling rest on a further run, with no atom moved and the spins started along c. All the others leave it out."], "caution": "Some of these results are doubtful; see the notes after them.", "values": {"magnetic_order": "antiferromagnetic", "kind_of_order_is_decided_in_this_method": true, "net_moment_μB_per_formula_unit": 0.0, "site_moments_μB": {"Pd": [1.35, -1.35], "F2": [0.06, -0.06]}, "with_spin_orbit": {"sizes_of_spin_moments_μB": {"Pd": 1.34}}, "without_it_on_the_same_k_points": {"sizes_of_spin_moments_μB": {"Pd": 1.35}}, "list_of_orders": [{"order": "the ground state's order (spins opposed in 2/3 of the Pd–Pd pairs at 6.39 Å and all at 7.83 Å)", "energy_meV_per_magnetic_atom": -28}, {"order": "spins opposed in 2/3 of the Pd–Pd pairs at 6.39 Å and none at 7.83 Å", "energy_meV_per_magnetic_atom": -28}, {"order": "spins opposed in none of the Pd–Pd pairs at 6.39 Å and all at 7.83 Å", "energy_meV_per_magnetic_atom": -1.7}, {"order": "parallel spins", "energy_meV_per_magnetic_atom": 0}]}, "structure": {"cell": {"a": 6.385, "c": 7.826}, "sites": [["Cs", "1a", 0, 0, 0], ["Cs", "2d", "1/3", "2/3", 0.3344], ["Hg", "2d", "1/3", "2/3", 0.826], ["Pd", "1b", 0, 0, 0.5], ["F", "3e", 0.5, 0, 0], ["F", "6i", 0.1615, 0.8385, 0.66]], "relaxed_in": "r²SCAN", "starting_structure": "a calculated one from the Alexandria database"}, "ground_state": {"method": "r²SCAN", "program": "dft", "energy_above_hull_meV_per_atom": 7}, "notes_on_the_results": {"notes": ["By their coarse meshes of k-points, the list's energies can be several meV off.", "Spins are opposed in 2/3 of the Pd–Pd pairs at 6.39 Å and in all at 7.83 Å. The spins form alternating (011) layers, 4.5 Å apart. With its spins parallel, the net moment is 2.00 μB per formula unit, which counts the spin outside the spheres too.", "This is the lowest state found from five collinear starts. The list's distances and energies, per Pd, are from rougher runs with fewer k-points, on the structure relaxed from parallel spins. With the full k-points, and relaxed only where that promised a gain, this state lies 28 meV per Pd below parallel spins. Relaxing this order promised next to no gain, so its structure is the one to which the parallel start relaxed. The list leaves out the state without moments, which lies at +720.", "By our own fit to the orders' energies, the Pd–Pd pairs at 6.39 Å favour opposed spins, yet this order has 1/3 of them parallel. So a non-collinear order, which this search leaves out, is likely to be lower.", "Without a U, the gap in r²SCAN of a compound with moments on an open d shell can be several times too narrow."]}}